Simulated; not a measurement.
{"formula": "Ca2Fe2P2N", "space_group": "C2/m", "property": "orbital make-up of the electronic states", "method": {"name": "r²SCAN, with Löwdin's projections of the states", "program": "our DFT code", "known_error": "In our tests on 61 crystals, our DFT code and VASP agreed within 0.05 eV on a centre and 1 point on a share nine times in ten, but another choice of orbitals often changes a share by 10 to 60% of itself, and typically moves a centre by 0.1 eV, or by 0.3 for an early metal's d and 0.7 for a metal's p."}, "notes": ["Our DFT code projects the states on free atoms' orbitals, made orthogonal by Löwdin's method, and our own script averages over energy, so counts and shares are approximate.", "A shell's centre is the mean energy of the middle 80% of its filled states, over all its element's atoms, and its marks are the means around their 10% and 90% points. Its count includes its share of the bonds, so a formally empty shell has one too.", "What a shell has below the lowest energy that is counted, as in the 2s bands of N, O and F, is left out, so its count can be short.", "Energies are from the valence-band top, and states are counted down to −12 eV. A shell may have gaps between its marks, so its centre is a mean and needn't be a level. Weight in a distant band can pull a mark far out, and the centre too.", "The shares of the highest filled and the lowest empty state are means over any states that are degenerate with them. Those within 0.3 eV can differ, since a flatter band nearby can outweigh that state.", "The rest of the states lies in shells that aren't named, such as most elements' outer s, or in no orbital, as between the atoms. Most metals' empty p shells aren't projected on, so their neighbours' counts and shares take in part of that weight.", "The empty d shell of Ca is projected on for the shares, and not for the counts.", "The d shell of Ca is wide enough to take in part of the neighbours' states, so its weight in the filled states can be too high.", "The remaining notes are on the crystal's structure and ground state.", "r²SCAN's large moments can open a gap in a chalcogenide or pnictide of Fe, Co or Ni that is really a metal, as FeSe is, though a real gap may also be over twice as wide.", "r²SCAN can choose the wrong magnetic order, or give one to a crystal that really has none."], "caution": "The crystal's structure or ground state is in some doubt; see the notes after the results.", "structure": {"cell": {"a": 10.926, "b": 3.725, "c": 6.708, "beta": 122.44}, "sites": [["Ca", "4i", 0.4452, 0, 0.7038], ["Fe", "4i", 0.1877, 0, 0.0712], ["P", "4i", 0.1837, 0, 0.7199], ["N", "2a", 0, 0, 0]], "relaxed_in": "r²SCAN", "starting_structure": "a calculated one from the Alexandria database"}, "values": {"filled_shells": {"Fe 3d": {"electrons_per_atom": 6.6, "centre_eV": -3.16, "lower_mark_eV": -5.2, "upper_mark_eV": -0.8}, "P 3p": {"electrons_per_atom": 4.4, "centre_eV": -3.28, "lower_mark_eV": -5.2, "upper_mark_eV": -0.9}, "N 2p": {"electrons_per_atom": 4.5, "centre_eV": -3.91, "lower_mark_eV": -5.7, "upper_mark_eV": -1.5}}, "shares_within_0.3_eV_of_the_valence_band_top_percent": {"Fe 3d": 47, "P 3p": 29, "Ca 3d": 9, "N 2p": 8, "the rest": 7}, "shares_within_0.3_eV_of_the_conduction_band_bottom_percent": {"Fe 3d": 52, "Ca 3d": 20, "P 3p": 12, "N 2p": 4, "the rest": 12}, "shares_of_the_highest_filled_state_percent": {"P 3p": 37, "Fe 3d": 37, "N 2p": 10, "Ca 3d": 9, "the rest": 7}, "shares_of_the_lowest_empty_state_percent": {"Fe 3d": 43, "Ca 3d": 25, "P 3p": 12, "N 2p": 5, "the rest": 16}}, "ground_state": {"method": "r²SCAN", "program": "our DFT code", "energy_above_hull_meV_per_atom": 0, "magnetic_order": "antiferromagnetic"}, "notes_on_the_results": {"notes": ["The remaining notes are on the crystal's structure and ground state.", "In its magnetic order, a distortion shifts atoms by up to 0.04 Å, which is averaged out in the structure that is given."]}, "run_times": {"this_property": ["Our DFT code, r²SCAN single point with density of states, 2 runs (28 atoms, 80 k-points, 432-point k-mesh for the density of states, spin-polarised): 2.9 to 3.6 min each on 16 vCPUs (AMD EPYC).", "Of these, the runs added for the analysis of the shells (methods run: r²SCAN) used 47 vCPU-minutes.", "Of these, the runs added for the analysis of the band edges (methods run: r²SCAN) used 57 vCPU-minutes.", "A calculation may also rest on runs that weren't added for it."]}}